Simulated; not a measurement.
{"formula": "Tl3TeF", "space_group": "Pm-3m", "property": "refractive index and optical absorption", "method": {"name": "r²SCAN+rVV10 by independent particles, moved to HSE06's gap, without excitons, local fields, phonons or spin–orbit coupling", "program": "dft", "known_error": "In our tests on 54 crystals with direct gaps over 1.2 eV, it missed the refractive index measured below the gap by 3% on average, while Abbe numbers were about a quarter too high, and absorption near the edge was often only half the measured."}, "notes": ["The onsets share the error of HSE06's gap. In our tests on ten halides of Tl or Pb, HSE06 without spin–orbit coupling missed the measured gap by 0.3 eV on average, either way.", "In our tests on five halides of Tl or Pb, HSE06's gap with the coupling was 0.4 to 1.0 eV narrower than the measured one.", "The remaining notes are on the crystal's structure and ground state.", "With spin–orbit coupling a gap in r²SCAN+rVV10 is usually too narrow, so it needn't be nearer the real one than the gap without."], "caution": "Some of these results are doubtful; see the notes after them.", "values": {"refractive_index_at_long_wavelengths": 3.68, "electronic_permittivity": 13.5, "refractive_index_at_589_nm": 3.91, "abbe_number": null, "onset_of_direct_absorption_at_1_per_μm_eV": 1.12, "onset_above_band_gap_eV": 0.73, "onset_of_direct_absorption_at_10_per_μm_eV": 1.56, "direct_absorption_at_589_nm_per_μm": 53, "efficiency_of_an_ideal_solar_cell_0.5_μm_thick_by_direct_absorption_percent": 5.1}, "structure": {"cell": {"a": 5.234}, "sites": [["Tl", "3c", 0, 0.5, 0.5], ["Te", "1a", 0, 0, 0], ["F", "1b", 0.5, 0.5, 0.5]], "relaxed_in": "r²SCAN+rVV10", "starting_structure": "a calculated one from the Alexandria database"}, "ground_state": {"method": "r²SCAN+rVV10", "program": "dft", "energy_above_hull_meV_per_atom": 54, "magnetic_order": "none"}, "notes_on_the_results": {"notes": ["Every transition is moved up by 0.13 eV, which makes the least direct gap 1.07 eV, as in HSE06. The band gap in HSE06 is 0.38 eV, and without phonons nothing is absorbed between the two.", "The transition across r²SCAN+rVV10's least direct gap, at M, is allowed: its Kane energy 2|p|²/m is 2.68 eV, as a mean over polarisations. That is summed over the 2 transitions within about 0.03 eV of the lowest.", "Up to 8 eV, the mean ε₂, smoothed by 0.1 eV, has peaks of 21 at 1.9 eV, 15 at 3.6 eV and 5.4 at 6.1 eV.", "Light of 589 nm lies above the direct gap, so the index there is the real part of a complex one, which we haven't tested and which can change fast with the wavelength. The index doesn't rise from 656 nm to 486, where it is 4.68 and 2.95, so it has no Abbe number.", "Sunlight (AM1.5G) offers 67.1 mA/cm² above the band gap of 0.38 eV, of which a film 500 nm thick on a mirror, with no reflection at its front, absorbs 42.8 by direct transitions. With only the radiative loss of a perfect absorber with that gap, a film's efficiency would be 5.1%. With so indirect a gap a real film also absorbs with a phonon's help, as silicon does, and could be far more efficient.", "Spin–orbit coupling, which is left out, narrows the least direct gap by 0.27 eV, and may move the onsets by as much. A solar cell's efficiency could be far from this one.", "The remaining notes are on the crystal's structure and ground state.", "In r²SCAN+rVV10, a gap as narrow as this crystal's is often half the real one, or less."]}, "run_times": {"this_property": ["HSE06 single point with band energies (5 atoms, 5×5×5 k-mesh, bands at 5 k-points): 13 s on 16 vCPUs (Intel Xeon).", "r²SCAN+rVV10 single point with independent-particle optics (5 atoms, 256 k-points, 58 bands, k·p interpolation between the k-points): 24 s on 4 vCPUs (Intel Xeon).", "r²SCAN+rVV10 single point with independent-particle optics (5 atoms, 256 k-points, 1 k-point for the optics, 9 empty bands): 12 s on 4 vCPUs (Intel Xeon).", "Together these used 5.9 vCPU-minutes."]}}